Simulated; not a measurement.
{"formula": "MgGa2Se4", "space_group": "R-3m", "property": "band gap under pressure", "method": {"name": "r²SCAN+rVV10, from cells of slightly less and more volume with the shape and atoms relaxed, at 0 K", "program": "dft", "known_error": "In our tests of r²SCAN on nine mostly stiff crystals without moments, the gap's dE/d ln V was on average 1.0 eV from the measured one and its dE/dP 7 meV per GPa, though a soft crystal's error per GPa can be many times that."}, "notes": ["Its molecules, chains or layers are only weakly bound to one another, so the modulus, and any slope per GPa, is rough."], "caution": "The crystal's structure or ground state is in some doubt; see the notes after the results.", "values": {"gap_slope_with_pressure_meV_per_GPa": 52.6, "gap_slope_with_log_volume_eV": -1.81, "least_direct_gap_slope_with_log_volume_eV": -1.81, "hydrostatic_bulk_modulus_GPa": 34.4}, "structure": {"cell": {"a": 3.885, "c": 38.583}, "sites": [["Mg", "3a", 0, 0, 0], ["Ga", "6c", 0, 0, 0.237], ["Se", "6c", 0, 0, 0.1243], ["Se", "6c", 0, 0, 0.2968]], "relaxed_in": "r²SCAN+rVV10", "starting_structure": "a calculated one from the Alexandria database"}, "ground_state": {"method": "r²SCAN+rVV10", "program": "dft", "energy_above_hull_meV_per_atom": 11, "band_gap_eV": 0.79, "magnetic_order": "none"}, "notes_on_the_results": {"notes": ["With 2% less and more volume (steps of 0.02 in ln V), and the shape and atoms relaxed, the pressure changes by +0.78 and −0.60 GPa, which is a bulk modulus of 34.4 GPa. Each 1% of volume changes a by 0.21% and c by 0.59%.", "The r²SCAN+rVV10 gap changes by +40 meV when squeezed and by −32 meV when stretched, so dE/d ln V is −1.81 eV and dE/dP is 52.6 meV per GPa.", "The gap stays direct, so the least direct gap has nearly the same slope.", "The remaining notes are on the crystal's structure and ground state.", "The crystal lies 11 meV per atom above another structure of this formula, one built by analogy with a form of ZnGa₂Se₄, in space group I-4.", "At its size, the gap in r²SCAN+rVV10 is typically 20 to 40% too narrow, by our tests, and can be under half the real one."]}, "run_times": {"this_property": ["r²SCAN+rVV10 relaxation in a fixed cell, 7 runs (7 atoms, 256 k-points): from 5 s (1 step) to 10 s (4 steps) on 16 vCPUs (AMD EPYC), summing to 57 s.", "r²SCAN+rVV10 single point with band energies, 3 runs (7 atoms, 128 k-points, bands at 20 k-points): 8 to 11 s each on 4 vCPUs (AMD EPYC), summing to 28 s.", "Together these used 17 vCPU-minutes."]}}